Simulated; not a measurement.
{"formula": "AgCuIn2Sn2S8", "space_group": "Imm2", "property": "elastic stiffness", "method": {"name": "r²SCAN, from the stresses under strains of about 1% with the atoms relaxed, at 0 K", "program": "dft", "known_error": "In our tests of r²SCAN on semiconductors and insulators without moments, the bulk modulus was typically 6% from the measured one (167 crystals), and the shear modulus 4%, mostly too high (57)."}, "notes": ["The constants are the independent ones, in Voigt's notation, with x along a and y in the plane of a and b.", "The first three moduli are a polycrystal's, as Hill's means of Reuss's and Voigt's bounds, and they give the sound speeds and the Debye temperature. The hydrostatic bulk modulus is a single crystal's, in the limit of zero pressure. The minimum conductivity is Cahill's estimate of what vibrations alone would carry in the same solid fully disordered, at high temperature, and isn't the crystal's.", "An elastically stable crystal can still have unstable vibrations.", "The values leave out spin–orbit coupling.", "The remaining notes are on the crystal's structure and ground state.", "r²SCAN puts Cu's and Ag's filled d levels too high, so such a compound's gap is typically 0.6 to 1.1 eV too narrow, and can close."], "values": {"bulk_modulus_GPa": 73.6, "shear_modulus_GPa": 28.2, "young_modulus_GPa": 75.0, "poisson_ratio": 0.33, "elastically_stable": true, "elastic_constants_GPa": {"C11": 125, "C12": 39.1, "C13": 62.9, "C22": 113, "C23": 62.2, "C33": 96.0, "C44": 37.5, "C55": 42.7, "C66": 16.7}, "density_g_per_cm3": 4.88, "hydrostatic_bulk_modulus_GPa": 73.5, "bulk_modulus_bounds_GPa": [73.5, 73.7], "shear_modulus_bounds_GPa": [25.6, 30.7], "universal_anisotropy_index": 1.0, "bulk_over_shear_modulus": 2.61, "young_moduli_along_x_y_z_GPa": [84.1, 72.9, 46.5], "linear_compressibilities_along_x_y_z_per_TPa": [4.19, 4.92, 4.48], "longitudinal_sound_speed_km_per_s": 4.77, "transverse_sound_speed_km_per_s": 2.4, "mean_sound_speed_km_per_s": 2.69, "debye_temperature_K": 287, "minimum_lattice_thermal_conductivity_W_per_m_K": 0.68}, "structure": {"cell": {"a": 7.56, "b": 7.547, "c": 10.67}, "sites": [["Ag", "2a", 0, 0, 0], ["Cu", "2b", 0, 0.5, 0.2332], ["In", "4d", 0, 0.2488, 0.6172], ["Sn", "4c", 0.25, 0, 0.3679], ["S", "4c", 0.2437, 0, 0.6101], ["S", "4c", 0.267, 0, 0.1305], ["S", "4d", 0, 0.2427, 0.3669], ["S", "4d", 0, 0.2672, 0.8636]], "relaxed_in": "r²SCAN", "starting_structure": "a calculated one from the Materials Project"}, "ground_state": {"method": "r²SCAN", "program": "dft", "energy_above_hull_meV_per_atom": 9, "magnetic_order": "none"}, "run_times": {"this_property": ["r²SCAN relaxation in a fixed cell for the elastic constants, 7 runs (14 atoms, 192 k-points): from 19 s (2 steps) to 69 s (5 steps) on 16 vCPUs (AMD EPYC), summing to 5.3 min.", "r²SCAN single point for the elastic constants (14 atoms, 192 k-points): 32 s on 4 vCPUs (AMD EPYC).", "Together these used 88 vCPU-minutes."]}}